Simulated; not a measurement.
{"formula": "Ti3Ta3Pt2", "space_group": "R32", "property": "electric field gradients and quadrupole couplings", "method": {"name": "r²SCAN", "program": "dft", "known_error": "These runs use's own PAW data, which differ from the ground state's."}, "notes": ["The gradients are for atoms at rest. Vzz is the tensor's principal value of largest size. A coupling is the size of eQVzz/h, for the isotope's tabulated quadrupole moment Q (Stone, IAEA, INDC(NDS)-0833, 2021).", "Spin–orbit coupling is left out, which can move the gradients at and beside Ta and Pt. In our tests it moved some heavy elements' by next to nothing, and Bi's in Bi₂Se₃ by over half.", "We haven't compared a gradient at Pt with measurement, so the known error doesn't cover it."], "caution": "Some of these results are doubtful; see the notes after them.", "values": {"sites": {"Ti": {"Vzz_1e21_V_per_m2": 1.48, "asymmetry": 0.16, "isotope": "49Ti", "quadrupole_coupling_size_MHz": 8.85, "highest_NQR_line_MHz": 1.89}, "Ta": {"Vzz_1e21_V_per_m2": 25.5, "asymmetry": 0.03, "isotope": "181Ta", "quadrupole_coupling_size_MHz": 1955, "highest_NQR_line_MHz": 419}, "Pt": {"Vzz_1e21_V_per_m2": -1.22, "asymmetry": 0.0, "Vzz_axis": "along c"}}}, "structure": {"cell": {"a": 7.186, "c": 8.823}, "sites": [["Ti", "9d", 0.2473, 0, 0], ["Ta", "9e", 0.7477, 0, 0.5], ["Pt", "6c", 0, 0, 0.2499]], "relaxed_in": "r²SCAN", "starting_structure": "a calculated one from the Open Quantum Materials Database"}, "ground_state": {"method": "r²SCAN", "program": "dft", "energy_above_hull_meV_per_atom": 0, "magnetic_order": "none"}, "notes_on_the_results": {"notes": ["By Löwdin's projections in the DFT code, Pt's d orbitals hold 8.76 electrons, and dxy + dx²−y² − (dxz + dyz)/2 − dz² is −0.01, with z along the axis of Vzz. These counts move charge from anions to cations, so they compare only between sites with like neighbours, and to about 0.03 electron. A positive imbalance makes Vzz more positive, but uneven p orbitals, which aren't counted, often outweigh it.", "The gradient at Pt is what is left of large parts that cancel.", "At Ti and Ta, a coarser mesh of k-points may change the gradient by up to a quarter, or by 0.04 × 10²¹ V/m² where it is small."]}, "run_times": {"this_property": ["r²SCAN single point with electric field gradients (8 atoms, 3,456 k-points): 6.9 min on 4 vCPUs (Intel Xeon).", "r²SCAN single point with electric field gradients on a coarser k-mesh as a check (8 atoms, 1,458 k-points): 12 min on 4 vCPUs (Intel Xeon).", "r²SCAN single point (8 atoms, 686 k-points): 34 s on 4 vCPUs (AMD EPYC).", "Together these used 78 vCPU-minutes."]}}